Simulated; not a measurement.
{"what": "The least recoil energy that knocks HfF off a surface, as in sputtering and in the ion step of plasma atomic layer etching", "surface": "fluorinated monoclinic HfO₂(001), with 7.6 bridging F per nm², then modified (O replaced by 2 F: 1 in the cell, or 0.9 per nm²)", "kick": "It's given to the group HfF, led by its Hf, with ligands that it shared with its neighbours, along the outward normal. All its atoms get the same velocity, whereas a real collision usually hits one. Of a recoil of the Hf alone, only 90% would be the motion of the group as a whole, so its threshold could be quite different.", "series": "Other records change the material, its ending, the modifier, its coverage, the kicked atoms or the angle.", "method": "Born–Oppenheimer molecular dynamics in plane-wave PAW DFT, with r²SCAN in VASP, a cutoff of 400 eV and no dipole correction. It has Γ alone, Gaussian smearing of 0.08 eV, whose free energy it follows, and the PAW files F, Hf_pv and O.", "search": "The kicked atoms are given one common velocity, and the rest start still, at 0 K. Velocity Verlet moves them on VASP's forces, with no thermostat and a time step that keeps each move under about 0.1 Å. As bonds stretch, the electrons are solved again from spin-polarised starts, and a lower state is taken. A trial near the threshold then goes back to about where that state became the lower. The energy that it still gains is added to the outward motion of the kicked atoms and their ligands. A trial ends once the leading atom has turned back, or has come clear, with whatever it carries, by 2.5 Å more than the covalent radii's sum and at least 4 Å, or by 0.8 Å less once it's over the whole slab and pulled by under 0.2 eV/Å. One that does neither in 1.6 ps or 700 steps, or that nears the slab's next image, counts as not leaving. One that is clear counts as leaving if it has energy to spare. That is its kinetic energy along the normal, less the binding that remains and the numerical drift of the total energy, of which a hot molecule, or one with atoms that weren't kicked, is charged only its rise's share. The binding comes from the slab and the fragment calculated apart, each neutral and as it stands. Kicks are tried until one that takes it off and one that doesn't lie within 6%. That assumes that a stronger kick never does less, which can fail where the atom runs into others or can take them with it. Where that seemed likely, a weaker kick was tried too.", "limits": "This is one site and one direction, and counts only the first flight. What leaves is taken to be neutral, and the electrons stay in their lowest state that was found. Their total spin is free to change, which a real flight may be too quick for, and would then cost more. There are no vibrations, which would spread the threshold, and no spin–orbit coupling, which would lower it for a heavy open-shell atom. It isn't the ion energy at which sputtering begins, since an ion passes on only part of its energy, and that has to be turned outwards.", "check_against_measurements": "Three thresholds in r²SCAN were checked against electron-beam damage. A threshold's largest part is the energy to free an atom, which was checked by 24 elements' cohesive energies, without zero-point or spin–orbit terms. In r²SCAN those are a mean of 0.36 eV (6%) off, and the differences between elements 0.51 eV (25%), of which 94% have the right sign. The three thresholds meet the marks that were set beforehand, and those differences miss theirs, of 20%. Neither check has a surface of this sort, so it's unchecked.", "slab": "Hf₃₂F₁₈O₅₅, over 106 Å². The slab was cut from the bulk crystal, with 4 trilayers, of which the lowest is held. Water was split on it, at places that were sought with the learned potential PET-MAD and ranked in r²SCAN+rVV10, and each OH was then replaced by F. Its back has the same ending, which is held too. Of the surface before its modification: A form in which half of the F have changed places with O is lower by about 0.01 eV for each F. The modified layer is the lowest, in r²SCAN+rVV10 in our DFT code, of those that learned potentials proposed after 5,707 trial structures. A plasma leaves a layer that is less ordered, and often thicker. A search found a rearranged form of the unmodified surface that r²SCAN+rVV10 puts 0.20 eV a cell lower, which wasn't used. Its lattice is r²SCAN+rVV10's, from our DFT code. Its free atoms were relaxed in r²SCAN in VASP, to a largest force of 0.04 eV/Å.", "threshold_in_r²SCAN": {"eV": 25.8, "between_eV": [25.54, 27.05], "found": "where the spare energy vanishes, by interpolation", "the_Hf_leaves_just_above_it_as": "HfF₂O", "note": "After a kick of 25.54 eV, HfF₂O comes clear, but too slowly along the normal to get away. It then still has 3.0 eV of sideways motion, and wasn't followed further, so it might bounce off, and a kick under this threshold remove it in the end."}, "the_kicked_atoms": {"about": "In r²SCAN, before the kick. Bonds are judged by distance, up to 1.25 times the covalent radii's sum, but none is counted between a compound's cations, and only one for an H on a non-metal. Bader's charges scatter by about 0.1 e between like atoms.", "kicked_mass_Da": 197.5, "depth_of_the_Hf_under_the_highest_atom_Å": 2.23, "bonds_to_the_rest_Å": {"Hf–O": [1.95, 2.06, 2.11, 2.18, 2.39], "Hf–F": [2.14], "F–Hf": [2.09]}, "bonds_within_the_group_Å": {"Hf–F": [2.05]}, "in_the_way": "Going straight, a kicked Hf would pass 1.63 Å from F 98. They're 2.14 Å apart at rest, and their covalent radii sum to 2.32. That atom is carried off too.", "Bader_charges_e": {"the_kicked_Hf": 2.65, "the_whole_group": 1.92, "mean_of_the_atoms_that_hold_it": {"F": -0.74, "Hf": 2.74, "O": -1.29}}, "the_slab's_gap_on_these_k_points_eV": 4.77}, "frozen_removal_energy": {"about": "The energy to take the kicked atoms far away with every atom frozen, theirs and the slab's, as single points on the r²SCAN structure. The slab and the free atoms are each neutral, and each the lowest that a few starting spins led to. The other methods start from r²SCAN's electronic states, and only rVV10 has long-range dispersion. Nothing relaxes, so it's more than a desorption energy.", "eV": {"r²SCAN": 21.77, "r²SCAN+rVV10": 22.2, "PBEsol": 21.47, "RPBE": 18.85, "HSE06": 21.66}, "the_methods": "agree that it costs energy", "spread_eV": 3.35, "spread_%_of_r²SCAN's": 15.4, "moments_in_r²SCAN_μB": {"free HfF": 1, "the slab that is left": 3.0}}, "trials_in_r²SCAN": [{"kick_eV": 21.2, "outcome": "the Hf turned back", "after_fs": 307, "steps_calculated": 150, "highest_rise_of_the_group's_centre_Å": 4.41, "drift_of_the_total_energy_%_of_the_kick": 4.0}, {"kick_eV": 25.54, "outcome": "HfF₂O comes clear, but would fall back", "after_fs": 632, "steps_calculated": 270, "highest_rise_of_the_group's_centre_Å": 8.34, "binding_that_remains_eV": 0.49, "spare_eV": -0.96, "drift_of_the_total_energy_%_of_the_kick": 5.9}, {"kick_eV": 27.05, "outcome": "HfF₂O leaves", "after_fs": 269, "steps_calculated": 133, "highest_rise_of_the_group's_centre_Å": 7.5, "kinetic_energy_along_the_normal_eV": 4.48, "binding_that_remains_eV": 0.2, "spare_eV": 3.88, "drift_of_the_total_energy_%_of_the_kick": 2.4}, {"kick_eV": 30.78, "outcome": "HfF₂O leaves", "after_fs": 180, "steps_calculated": 97, "highest_rise_of_the_group's_centre_Å": 6.72, "kinetic_energy_along_the_normal_eV": 10.78, "binding_that_remains_eV": 0.2, "spare_eV": 10.21, "drift_of_the_total_energy_%_of_the_kick": 1.6}], "the_slowest_flight_that_left": {"about": "In r²SCAN, after the kick of 27.05 eV. The rise, the kinetic energy and the pull are along the normal, for the centre of mass of the kicked atoms with any ligands that hung on them, less any that have broken away. Their moment is that within the PAW spheres, which hold only part of it.", "columns": ["fs", "rise_Å", "kinetic_energy_eV", "the_cell's_potential_energy_eV", "pull_back_eV_per_Å", "moment_μB"], "rows": [[10.11, 0.51, 24.66, 2.25, 7.75, 0.0], [21.42, 1.04, 20.67, 4.66, 6.28, 0.0], [33.62, 1.57, 17.93, 6.39, 4.45, 0.0], [45.36, 2.05, 15.96, 7.88, 3.99, 0.0], [58.73, 2.56, 13.82, 8.99, 4.5, 0.0], [72.89, 3.06, 11.58, 9.93, 4.14, 0.0], [87.99, 3.54, 9.71, 10.95, 4.26, 0.0], [104.06, 4.01, 7.4, 12.16, 4.88, 0.0], [124.35, 4.52, 5.77, 13.69, 1.72, 0.0], [146.35, 5.03, 5.91, 14.9, -0.53, 0.0], [167.07, 5.52, 5.14, 14.73, 3.15, 0.0], [191.78, 6.03, 3.75, 14.18, 0.16, 0.0], [217.55, 6.52, 3.52, 15.07, 0.17, 0.0], [243.5, 7.01, 3.83, 14.75, -0.04, 0.0], [268.82, 7.5, 4.09, 15.95, -0.57, 0.0]], "hardest_pull_eV_per_Å": 8.08, "at_a_rise_of_Å": 0.6, "as_HfF₂O_comes_clear": {"angle_from_the_normal_deg": 30, "kinetic_energy_of_its_sideways_motion_eV": 1.51, "kinetic_energy_of_its_rotation_and_vibration_eV": 1.24, "kinetic_energy_of_the_slab_eV": 4.52, "largest_move_of_an_atom_of_the_slab_Å": 5.05}}, "tests_of_the_method": {"The frozen removal energy in r²SCAN on a shifted 2×2 mesh": {"eV": 21.79, "difference_eV": 0.02, "difference_%": 0.1}, "The whole search in PBEsol, on the slab relaxed in it at the same lattice": {"eV": 24.11, "difference_eV": -1.73, "difference_%": -6.7, "between_eV": [23.98, 25.11]}, "The whole search in RPBE, on the slab relaxed in it at the same lattice": {"eV": 24.59, "difference_eV": -1.25, "difference_%": -4.8, "between_eV": [24.42, 24.76]}}, "structure": {"about": "In Å, with atoms counted from 0.", "cell": [[10.179, 0.0, 0.0], [0.0, 10.368, 0.0], [0.0, 0.0, 25.2]], "symbols": ["F", "F", "F", "F", "O", "O", "O", "O", "F", "F", "F", "F", "Hf", "Hf", "Hf", "Hf", "Hf", "Hf", "Hf", "Hf", "O", "O", "O", "O", "O", "O", "O", "O", "O", "O", "O", "O", "O", "O", "O", "O", "Hf", "Hf", "Hf", "Hf", "Hf", "Hf", "Hf", "Hf", "O", "O", "O", "O", "O", "O", "O", "O", "O", "O", "O", "O", "O", "O", "O", "O", "Hf", "Hf", "Hf", "Hf", "Hf", "Hf", "Hf", "Hf", "O", "O", "O", "O", "O", "O", "O", "O", "O", "O", "O", "O", "O", "O", "O", "O", "Hf", "Hf", "Hf", "Hf", "Hf", "Hf", "Hf", "Hf", "F", "F", "F", "O", "O", "F", "F", "F", "F", "O", "F", "F", "F"], "positions": [[4.031, 1.17, 2.0], [4.032, 6.354, 2.0], [9.121, 1.17, 2.0], [9.121, 6.354, 2.0], [4.256, 8.927, 2.235], [9.346, 8.927, 2.235], [4.256, 3.742, 2.235], [9.346, 3.743, 2.235], [6.488, 6.151, 2.609], [6.487, 0.966, 2.609], [1.398, 0.966, 2.609], [1.398, 6.151, 2.609], [8.123, 10.096, 3.149], [8.124, 4.912, 3.149], [3.034, 10.096, 3.149], [3.034, 4.912, 3.149], [0.0, 7.572, 3.374], [0.001, 2.387, 3.374], [5.09, 7.572, 3.374], [5.09, 2.387, 3.374], [6.765, 3.53, 3.748], [1.676, 8.714, 3.748], [1.676, 3.53, 3.748], [6.765, 8.714, 3.748], [8.695, 6.424, 4.466], [3.606, 1.24, 4.466], [8.695, 1.24, 4.466], [3.606, 6.424, 4.466], [9.116, 9.08, 4.768], [4.037, 9.073, 4.757], [9.122, 3.893, 4.759], [4.03, 3.895, 4.76], [5.929, 6.797, 5.269], [5.941, 1.606, 5.262], [0.848, 6.791, 5.263], [0.842, 1.61, 5.268], [2.455, 2.778, 5.648], [2.461, 7.958, 5.651], [7.55, 2.779, 5.656], [7.537, 7.968, 5.656], [9.797, 5.411, 6.106], [9.789, 0.231, 6.111], [4.699, 5.411, 6.108], [4.735, 0.211, 6.106], [1.267, 4.228, 6.434], [6.361, 4.234, 6.417], [1.268, 9.411, 6.422], [6.381, 9.409, 6.454], [8.222, 6.518, 7.047], [8.224, 1.328, 7.065], [3.133, 6.509, 7.052], [3.146, 1.314, 7.037], [3.594, 3.839, 7.32], [3.619, 9.022, 7.313], [8.701, 3.841, 7.319], [8.711, 9.037, 7.354], [0.386, 0.934, 7.943], [5.487, 0.925, 7.94], [5.474, 6.122, 7.948], [0.373, 6.122, 7.946], [2.03, 4.946, 8.272], [2.053, 10.13, 8.234], [7.151, 4.952, 8.242], [7.172, 10.145, 8.335], [9.345, 7.588, 8.723], [9.36, 2.375, 8.746], [4.306, 7.583, 8.727], [4.266, 2.362, 8.681], [0.859, 8.683, 9.068], [0.822, 3.553, 9.104], [5.932, 8.738, 9.11], [5.901, 3.535, 9.033], [2.708, 6.455, 9.654], [7.8, 6.463, 9.622], [2.68, 1.269, 9.606], [7.822, 1.266, 9.692], [3.158, 9.126, 9.86], [8.205, 3.96, 9.868], [3.182, 3.907, 9.897], [8.291, 9.089, 9.961], [5.034, 1.637, 10.571], [10.141, 1.681, 10.622], [10.194, 6.788, 10.648], [5.028, 6.889, 10.644], [6.758, 7.973, 11.001], [6.607, 2.92, 10.921], [1.661, 7.951, 10.853], [1.64, 2.776, 10.999], [3.699, 0.271, 11.214], [3.873, 5.302, 11.222], [8.878, 0.305, 11.452], [8.789, 5.431, 11.237], [0.282, 4.233, 11.715], [5.318, 9.411, 11.723], [0.297, 9.336, 11.56], [7.591, 6.615, 12.152], [2.526, 1.467, 12.147], [7.702, 9.228, 12.384], [7.944, 3.857, 12.31], [2.677, 9.11, 12.278], [2.655, 4.1, 12.354], [5.418, 4.26, 11.68], [7.238, 1.399, 12.148], [9.545, 0.804, 13.154], [2.562, 6.616, 12.195]], "held_atoms": [0, 1, 2, 3, 4, 5, 6, 7, 8, 9, 10, 11, 12, 13, 14, 15, 16, 17, 18, 19, 20, 21, 22, 23, 24, 25, 26, 27], "kicked_atoms": [85, 102], "direction_of_the_kick": [0, 0, 1], "moves_of_over_0.2_Å_by_the_end_of_the_trial_at_27.05_eV": {"O 49": [0.21, 0.04, -0.02], "O 57": [-0.06, -0.14, 0.16], "Hf 61": [0.17, 0.15, 0.17], "Hf 62": [0.04, -0.12, 0.18], "O 68": [-0.06, 0.31, 0.23], "O 69": [0.13, 0.15, 0.17], "O 70": [0.11, -0.09, 0.15], "O 73": [0.21, 0.04, 0.01], "O 74": [0.31, -0.03, 0.09], "O 75": [0.39, -0.22, -0.19], "O 77": [0.34, -0.02, 0.03], "O 78": [0.14, 0.09, 0.12], "O 80": [-1.09, -1.59, 4.67], "O 82": [0.18, 0.18, -0.06], "O 83": [0.1, -0.03, 0.37], "Hf 84": [0.29, -0.25, 0.14], "Hf 85": [-2.34, -0.2, 7.51], "Hf 86": [0.05, 0.36, 0.19], "Hf 87": [0.3, -0.29, 0.02], "Hf 88": [0.35, -0.14, 2.31], "Hf 89": [-0.25, 0.3, -0.11], "Hf 90": [-0.03, 0.0, -0.3], "Hf 91": [0.53, -0.17, -0.12], "F 92": [0.56, 0.09, 0.05], "F 93": [0.25, 0.46, 0.62], "F 94": [0.2, 0.44, 0.32], "O 95": [0.34, -0.39, -0.06], "O 96": [0.45, 0.08, 0.35], "F 97": [0.28, -0.25, -0.06], "F 98": [-2.44, -2.7, 6.38], "F 99": [0.25, -0.13, 0.52], "F 100": [1.0, 0.29, 0.2], "O 101": [-1.21, -0.58, 5.29], "F 102": [-2.78, 2.8, 7.45], "F 103": [-1.68, 0.5, -0.69], "F 104": [-0.36, 0.04, -0.06]}}, "run_times": ["r²SCAN relaxation in VASP (105 atoms): 507 s on 32 vCPUs (AMD EPYC).", "single point in VASP (r²SCAN), 7 runs (101 to 105 atoms): 104 to 2,378 s each on 32 vCPUs (AMD EPYC).", "single points of a free atom or molecule in VASP, in several spin states (r²SCAN), 4 runs (2 to 4 atoms): 119 to 190 s each on 16 vCPUs (AMD EPYC).", "a leg of a r²SCAN trajectory in VASP, 11 runs (105 atoms): 634 to 4,973 s each on 32 vCPUs (AMD EPYC).", "PBEsol relaxation in VASP (105 atoms): 231 s on 32 vCPUs (AMD EPYC).", "a leg of a PBEsol trajectory in VASP, 8 runs (105 atoms): 596 to 4,530 s each on 32 vCPUs (AMD EPYC).", "single point in VASP (PBEsol), 3 runs (101 atoms): 158 to 268 s each on 32 vCPUs (AMD EPYC, Intel Xeon).", "single points of a free atom or molecule in VASP, in several spin states (PBEsol), 3 runs (4 atoms): 64 to 84 s each on 16 vCPUs (AMD EPYC).", "RPBE relaxation in VASP (105 atoms): 358 s on 32 vCPUs (AMD EPYC).", "a leg of a RPBE trajectory in VASP, 11 runs (105 atoms): 474 to 4,563 s each on 32 vCPUs (AMD EPYC, Intel Xeon).", "single point in VASP (RPBE), 2 runs (101 atoms): 220 to 313 s each on 32 vCPUs (AMD EPYC, Intel Xeon).", "single points of a free atom or molecule in VASP, in several spin states (RPBE), 2 runs (4 atoms): 53 to 55 s each on 16 vCPUs (AMD EPYC, Intel Xeon).", "single points in VASP (r²SCAN, r²SCAN+rVV10, PBEsol, RPBE), 2 runs (103 to 105 atoms): 189 to 3,483 s each on 32 vCPUs (AMD EPYC, Intel Xeon).", "single points of a free atom or molecule in VASP, in several spin states (r²SCAN, r²SCAN+rVV10, PBEsol, RPBE) (2 atoms): 173 s on 16 vCPUs (Intel Xeon).", "r²SCAN single point in VASP, with Bader's charges by critic2 (105 atoms): 126 s on 32 vCPUs (AMD EPYC).", "single points in VASP (r²SCAN, HSE06), 2 runs (103 to 105 atoms): 954 to 5,260 s each on 32 vCPUs (AMD EPYC).", "single points of a free atom or molecule in VASP, in several spin states (r²SCAN, HSE06) (2 atoms): 193 s on 16 vCPUs (AMD EPYC)."]}